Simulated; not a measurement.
{"material": "amorphous B₀.₈La₀.₂O₁.₅ on GaN", "family": "amorphous insulators on GaN and silicon carbide", "design": {"channel": "GaN", "host": "B", "guest": "La", "share": 0.2, "nitrogen": 0}, "what": "one periodic stack of amorphous B₀.₈La₀.₂O₁.₅ and GaN(0001), with two interfaces", "formula": "Ga120La10B40H18N120O84", "method": "Quenched from the melt with the learned potential PET-MAD, and partly relaxed in r²SCAN with the channel's inner planes held. The barriers use this stack's line-up, HSE06 edges for the channel, and dielectric-dependent PBE0 edges for the vibrating glass. The channel is two mirrored halves, whose backs are capped with hydrogen and face each other across a gap.", "check_against_measurements": {"summary": "Barriers for holes were compared with 18 photoemission values from three groups, mostly of simple oxides on GaN. A change of insulator within one group's values was 0.63 eV off, against 1.03 eV for predicting no change, but among the metal oxides alone it was hardly better than predicting no change. Barriers for electrons failed the same check (1.6 eV off, no better than no change), and oxynitrides, the interface's own dipole and the other properties are unchecked.", "properties": {"barrier for holes": {"bar": "missed, with an error in a change of 0.63 eV, where 0.5 was allowed and predicting no change gives 1.03", "least_change_taken_as_resolved": "0.65 eV"}}, "failed": {"barrier for electrons": "an error in a change of 1.63 eV, against a bar of 0.50 and 1.60 for predicting no change"}}, "known_limit": "Against 12 measured cases on GaN and SiC, ten of this method's conduction edges were within about 0.8 eV, as often high as low. MgO's was about 3 eV too low, and that of an oxide of Al and Ti 1.5 eV too high. So a change in the barrier for electrons between insulators was no better than predicting none.", "caveats": ["By our own rule, a cell is partly crystallised if its cations' strongest Bragg peak is over half a perfect crystal's. Glassy ones have 0.15 to 0.4 of it, and some lie between.", "The hybrid's gaps of these glasses can miss those of real films by about 2 eV either way. Silica's is 9.9 eV against a measured 8.9 (Afanas'ev and Stesmans, 2000), and MgO's barriers on GaN are 2.3 eV for holes and 0.1 for electrons, against a measured 1.2 and 2.8 (Supardan and colleagues, 2019)."], "quench_ps": 13.8, "partly_crystallised": false, "strongest_bragg_peak_of_the_cations": 0.151, "barriers_ev": {"electrons": 3.378, "holes": 1.555}, "r2scan_gap_at_one_k_point_ev": 2.167, "largest_force_left_ev_angstrom": 0.599, "structure_from_learned_potential": {"lattice_angstrom": [[9.567, 5.524, 0.0], [-9.567, 5.524, 0.0], [0.0, 0.0, 46.796]], "sites_fractional": [["Ga", 0.0008, 0.498, 0.5982], ["Ga", 0.1642, 0.8291, 0.5983], ["Ga", 0.0032, 0.9967, 0.5981], ["Ga", 0.1764, 0.3337, 0.6011], ["Ga", 0.3331, 0.6665, 0.599], ["Ga", 0.327, 0.1592, 0.5997], ["Ga", 0.4984, 0.4959, 0.5999], ["Ga", 0.6647, 0.8275, 0.5959], ["Ga", 0.4984, 0.9964, 0.5976], ["Ga", 0.6623, 0.3239, 0.6001], ["Ga", 0.8296, 0.6615, 0.6033], ["Ga", 0.8335, 0.1578, 0.5987], ["N", 0.1646, 0.662, 0.5839], ["N", 0.331, 0.9958, 0.5851], ["N", 0.1663, 0.1665, 0.5849], ["N", 0.3356, 0.5016, 0.5857], ["N", 0.4986, 0.8311, 0.5849], ["N", 0.4971, 0.3264, 0.5866], ["N", 0.6651, 0.6593, 0.5858], ["N", 0.8356, 0.9962, 0.5851], ["N", 0.6716, 0.1638, 0.5857], ["N", 0.8299, 0.4931, 0.5876], ["N", 0.9945, 0.8247, 0.586], ["N", 0.0024, 0.328, 0.5881], ["Ga", 0.1668, 0.6665, 0.5433], ["Ga", 0.3325, 0.9996, 0.5438], ["Ga", 0.167, 0.1672, 0.5439], ["Ga", 0.3338, 0.5004, 0.5442], ["Ga", 0.499, 0.8326, 0.5434], ["Ga", 0.4993, 0.3322, 0.5446], ["Ga", 0.6668, 0.6645, 0.5442], ["Ga", 0.8343, 1.0, 0.5434], ["Ga", 0.6677, 0.1669, 0.5438], ["Ga", 0.8328, 0.4998, 0.545], ["Ga", 0.9986, 0.8312, 0.5444], ["Ga", 0.0013, 0.3328, 0.5447], ["N", 0.0, 0.5, 0.5304], ["N", 0.1667, 0.8333, 0.5304], ["N", 0.0, 0.0, 0.5304], ["N", 0.1667, 0.3333, 0.5304], ["N", 0.3333, 0.6667, 0.5304], ["N", 0.3333, 0.1667, 0.5304], ["N", 0.5, 0.5, 0.5304], ["N", 0.6667, 0.8333, 0.5304], ["N", 0.5, 0.0, 0.5304], ["N", 0.6667, 0.3333, 0.5304], ["N", 0.8333, 0.6667, 0.5304], ["N", 0.8333, 0.1667, 0.5304], ["Ga", 0.0, 0.5, 0.4886], ["Ga", 0.1667, 0.8333, 0.4886], ["Ga", 0.0, 0.0, 0.4886], ["Ga", 0.1667, 0.3333, 0.4886], ["Ga", 0.3333, 0.6667, 0.4886], ["Ga", 0.3333, 0.1667, 0.4886], ["Ga", 0.5, 0.5, 0.4886], ["Ga", 0.6667, 0.8333, 0.4886], ["Ga", 0.5, 0.0, 0.4886], ["Ga", 0.6667, 0.3333, 0.4886], ["Ga", 0.8333, 0.6667, 0.4886], ["Ga", 0.8333, 0.1667, 0.4886], ["N", 0.1667, 0.6667, 0.4749], ["N", 0.3333, 1.0, 0.4749], ["N", 0.1667, 0.1667, 0.4749], ["N", 0.3333, 0.5, 0.4749], ["N", 0.5, 0.8333, 0.4749], ["N", 0.5, 0.3333, 0.4749], ["N", 0.6667, 0.6667, 0.4749], ["N", 0.8333, 1.0, 0.4749], ["N", 0.6667, 0.1667, 0.4749], ["N", 0.8333, 0.5, 0.4749], ["N", 0.0, 0.8333, 0.4749], ["N", 1.0, 0.3333, 0.4749], ["Ga", 0.1667, 0.6667, 0.4331], ["Ga", 0.3333, 1.0, 0.4331], ["Ga", 0.1667, 0.1667, 0.4331], ["Ga", 0.3333, 0.5, 0.4331], ["Ga", 0.5, 0.8333, 0.4331], ["Ga", 0.5, 0.3333, 0.4331], ["Ga", 0.6667, 0.6667, 0.4331], ["Ga", 0.8333, 1.0, 0.4331], ["Ga", 0.6667, 0.1667, 0.4331], ["Ga", 0.8333, 0.5, 0.4331], ["Ga", 0.0, 0.8333, 0.4331], ["Ga", 1.0, 0.3333, 0.4331], ["N", 0.0, 0.5, 0.4194], ["N", 0.1667, 0.8333, 0.4194], ["N", 0.0, 0.0, 0.4194], ["N", 0.1667, 0.3333, 0.4194], ["N", 0.3333, 0.6667, 0.4194], ["N", 0.3333, 0.1667, 0.4194], ["N", 0.5, 0.5, 0.4194], ["N", 0.6667, 0.8333, 0.4194], ["N", 0.5, 0.0, 0.4194], ["N", 0.6667, 0.3333, 0.4194], ["N", 0.8333, 0.6667, 0.4194], ["N", 0.8333, 0.1667, 0.4194], ["Ga", 0.0, 0.5, 0.3776], ["Ga", 0.1667, 0.8333, 0.3776], ["Ga", 0.0, 0.0, 0.3776], ["Ga", 0.1667, 0.3333, 0.3776], ["Ga", 0.3333, 0.6667, 0.3776], ["Ga", 0.3333, 0.1667, 0.3776], ["Ga", 0.5, 0.5, 0.3776], ["Ga", 0.6667, 0.8333, 0.3776], ["Ga", 0.5, 0.0, 0.3776], ["Ga", 0.6667, 0.3333, 0.3776], ["Ga", 0.8333, 0.6667, 0.3776], ["Ga", 0.8333, 0.1667, 0.3776], ["N", 0.1667, 0.6667, 0.3639], ["N", 0.3333, 1.0, 0.3639], ["N", 0.1667, 0.1667, 0.3639], ["N", 0.3333, 0.5, 0.3639], ["N", 0.5, 0.8333, 0.3639], ["N", 0.5, 0.3333, 0.3639], ["N", 0.6667, 0.6667, 0.3639], ["N", 0.8333, 1.0, 0.3639], ["N", 0.6667, 0.1667, 0.3639], ["N", 0.8333, 0.5, 0.3639], ["N", 0.0, 0.8333, 0.3639], ["N", 1.0, 0.3333, 0.3639], ["H", 0.3333, 1.0, 0.3421], ["H", 0.1667, 0.1667, 0.3421], ["H", 0.3333, 0.5, 0.3421], ["H", 0.5, 0.8333, 0.3421], ["H", 0.6667, 0.6667, 0.3421], ["H", 0.6667, 0.1667, 0.3421], ["H", 0.8333, 0.5, 0.3421], ["H", 0.0, 0.8333, 0.3421], ["H", 1.0, 0.3333, 0.3421], ["Ga", 0.0039, 0.4964, 0.0064], ["Ga", 0.1544, 0.8196, 0.0006], ["Ga", 0.999, 0.9985, 0.9995], ["Ga", 0.1657, 0.3324, 0.0034], ["Ga", 0.3339, 0.6691, 0.9988], ["Ga", 0.3328, 0.1664, 0.0009], ["Ga", 0.4987, 0.4962, 0.0012], ["Ga", 0.6675, 0.8367, 0.9999], ["Ga", 0.4891, 0.9904, 0.9989], ["Ga", 0.6581, 0.3292, 0.999], ["Ga", 0.8287, 0.6629, 0.9978], ["Ga", 0.8355, 0.1715, 0.0004], ["N", 0.1708, 0.6664, 0.0158], ["N", 0.3228, 0.993, 0.013], ["N", 0.165, 0.1635, 0.0138], ["N", 0.3342, 0.5036, 0.0134], ["N", 0.4991, 0.8319, 0.0138], ["N", 0.498, 0.3306, 0.0157], ["N", 0.6655, 0.6675, 0.0128], ["N", 0.8354, 0.0037, 0.013], ["N", 0.6599, 0.1608, 0.0114], ["N", 0.8308, 0.4962, 0.0124], ["N", 0.9924, 0.8284, 0.0133], ["N", 0.9982, 0.3289, 0.0172], ["Ga", 0.1691, 0.6681, 0.0567], ["Ga", 0.3321, 0.9991, 0.0551], ["Ga", 0.1665, 0.1655, 0.0556], ["Ga", 0.3341, 0.5017, 0.0554], ["Ga", 0.4998, 0.8331, 0.0553], ["Ga", 0.4998, 0.3329, 0.0563], ["Ga", 0.6669, 0.6672, 0.055], ["Ga", 0.834, 0.0007, 0.0551], ["Ga", 0.6654, 0.1657, 0.0545], ["Ga", 0.8314, 0.4997, 0.0552], ["Ga", 0.9987, 0.8325, 0.0551], ["Ga", 0.9995, 0.3318, 0.0576], ["N", 0.0, 0.5, 0.0692], ["N", 0.1667, 0.8333, 0.0692], ["N", 0.0, 0.0, 0.0692], ["N", 0.1667, 0.3333, 0.0692], ["N", 0.3333, 0.6667, 0.0692], ["N", 0.3333, 0.1667, 0.0692], ["N", 0.5, 0.5, 0.0692], ["N", 0.6667, 0.8333, 0.0692], ["N", 0.5, 0.0, 0.0692], ["N", 0.6667, 0.3333, 0.0692], ["N", 0.8333, 0.6667, 0.0692], ["N", 0.8333, 0.1667, 0.0692], ["Ga", 0.0, 0.5, 0.111], ["Ga", 0.1667, 0.8333, 0.111], ["Ga", 0.0, 0.0, 0.111], ["Ga", 0.1667, 0.3333, 0.111], ["Ga", 0.3333, 0.6667, 0.111], ["Ga", 0.3333, 0.1667, 0.111], ["Ga", 0.5, 0.5, 0.111], ["Ga", 0.6667, 0.8333, 0.111], ["Ga", 0.5, 0.0, 0.111], ["Ga", 0.6667, 0.3333, 0.111], ["Ga", 0.8333, 0.6667, 0.111], ["Ga", 0.8333, 0.1667, 0.111], ["N", 0.1667, 0.6667, 0.1247], ["N", 0.3333, 1.0, 0.1247], ["N", 0.1667, 0.1667, 0.1247], ["N", 0.3333, 0.5, 0.1247], ["N", 0.5, 0.8333, 0.1247], ["N", 0.5, 0.3333, 0.1247], ["N", 0.6667, 0.6667, 0.1247], ["N", 0.8333, 1.0, 0.1247], ["N", 0.6667, 0.1667, 0.1247], ["N", 0.8333, 0.5, 0.1247], ["N", 0.0, 0.8333, 0.1247], ["N", 1.0, 0.3333, 0.1247], ["Ga", 0.1667, 0.6667, 0.1665], ["Ga", 0.3333, 1.0, 0.1665], ["Ga", 0.1667, 0.1667, 0.1665], ["Ga", 0.3333, 0.5, 0.1665], ["Ga", 0.5, 0.8333, 0.1665], ["Ga", 0.5, 0.3333, 0.1665], ["Ga", 0.6667, 0.6667, 0.1665], ["Ga", 0.8333, 1.0, 0.1665], ["Ga", 0.6667, 0.1667, 0.1665], ["Ga", 0.8333, 0.5, 0.1665], ["Ga", 0.0, 0.8333, 0.1665], ["Ga", 1.0, 0.3333, 0.1665], ["N", 0.0, 0.5, 0.1802], ["N", 0.1667, 0.8333, 0.1802], ["N", 0.0, 0.0, 0.1802], ["N", 0.1667, 0.3333, 0.1802], ["N", 0.3333, 0.6667, 0.1802], ["N", 0.3333, 0.1667, 0.1802], ["N", 0.5, 0.5, 0.1802], ["N", 0.6667, 0.8333, 0.1802], ["N", 0.5, 0.0, 0.1802], ["N", 0.6667, 0.3333, 0.1802], ["N", 0.8333, 0.6667, 0.1802], ["N", 0.8333, 0.1667, 0.1802], ["Ga", 0.0, 0.5, 0.222], ["Ga", 0.1667, 0.8333, 0.222], ["Ga", 0.0, 0.0, 0.222], ["Ga", 0.1667, 0.3333, 0.222], ["Ga", 0.3333, 0.6667, 0.222], ["Ga", 0.3333, 0.1667, 0.222], ["Ga", 0.5, 0.5, 0.222], ["Ga", 0.6667, 0.8333, 0.222], ["Ga", 0.5, 0.0, 0.222], ["Ga", 0.6667, 0.3333, 0.222], ["Ga", 0.8333, 0.6667, 0.222], ["Ga", 0.8333, 0.1667, 0.222], ["N", 0.1667, 0.6667, 0.2357], ["N", 0.3333, 1.0, 0.2357], ["N", 0.1667, 0.1667, 0.2357], ["N", 0.3333, 0.5, 0.2357], ["N", 0.5, 0.8333, 0.2357], ["N", 0.5, 0.3333, 0.2357], ["N", 0.6667, 0.6667, 0.2357], ["N", 0.8333, 1.0, 0.2357], ["N", 0.6667, 0.1667, 0.2357], ["N", 0.8333, 0.5, 0.2357], ["N", 0.0, 0.8333, 0.2357], ["N", 1.0, 0.3333, 0.2357], ["H", 0.3333, 1.0, 0.2575], ["H", 0.1667, 0.1667, 0.2575], ["H", 0.3333, 0.5, 0.2575], ["H", 0.5, 0.8333, 0.2575], ["H", 0.6667, 0.6667, 0.2575], ["H", 0.6667, 0.1667, 0.2575], ["H", 0.8333, 0.5, 0.2575], ["H", 0.0, 0.8333, 0.2575], ["H", 1.0, 0.3333, 0.2575], ["O", 0.8943, 0.161, 0.8991], ["O", 0.3273, 0.891, 0.7703], ["O", 0.2345, 0.2574, 0.742], ["O", 0.3571, 0.3762, 0.6821], ["O", 0.0365, 0.3642, 0.9244], ["O", 0.8415, 0.4635, 0.764], ["B", 0.182, 0.6834, 0.6395], ["O", 0.8262, 0.8963, 0.9256], ["O", 0.7872, 0.6413, 0.9587], ["O", 0.0257, 0.9965, 0.6367], ["B", 0.2266, 0.7967, 0.7881], ["O", 0.7385, 0.8942, 0.6807], ["O", 0.4227, 0.116, 0.7496], ["O", 0.8112, 0.073, 0.6437], ["B", 0.1947, 0.7373, 0.9026], ["B", 0.6452, 0.945, 0.8866], ["B", 0.9506, 0.9195, 0.9363], ["O", 0.2, 0.4244, 0.769], ["B", 0.3667, 0.7123, 0.8176], ["O", 0.5143, 0.0267, 0.6357], ["O", 0.4796, 0.4529, 0.9632], ["O", 0.6159, 0.325, 0.9602], ["B", 0.573, 0.4696, 0.9107], ["O", 0.2205, 0.3469, 0.6395], ["O", 0.1284, 0.2112, 0.9123], ["B", 0.4936, 0.0535, 0.8809], ["O", 0.1985, 0.082, 0.8684], ["B", 0.172, 0.516, 0.8772], ["O", 0.3603, 0.1985, 0.9618], ["O", 0.8889, 0.7749, 0.7778], ["O", 0.7813, 0.0684, 0.7284], ["O", 0.0949, 0.753, 0.889], ["B", 0.7793, 0.1809, 0.7393], ["O", 0.5253, 0.1272, 0.6796], ["O", 0.1461, 0.2385, 0.7931], ["O", 0.216, 0.6288, 0.8969], ["O", 0.6277, 0.2807, 0.6399], ["La", 0.9472, 0.8248, 0.6983], ["O", 0.0945, 0.7697, 0.7889], ["O", 0.0757, 0.7265, 0.9652], ["O", 0.8805, 0.2449, 0.9629], ["B", 0.7142, 0.906, 0.9357], ["B", 0.8276, 0.7664, 0.8044], ["O", 0.7166, 0.9007, 0.871], ["O", 0.1122, 0.4675, 0.6815], ["B", 0.4866, 0.3303, 0.9536], ["O", 0.5466, 0.9246, 0.6871], ["O", 0.5389, 0.5554, 0.8979], ["B", 0.2572, 0.7875, 0.7081], ["La", 0.3112, 0.4653, 0.9246], ["B", 0.5609, 0.2086, 0.7401], ["O", 0.0312, 0.8847, 0.9182], ["O", 0.797, 0.628, 0.6413], ["O", 0.3962, 0.2188, 0.8383], ["O", 0.2838, 0.8339, 0.9228], ["B", 0.6013, 0.8405, 0.691], ["B", 0.9986, 0.7981, 0.8932], ["O", 0.2518, 0.4575, 0.8777], ["O", 0.1245, 0.4316, 0.817], ["O", 0.6515, 0.1639, 0.7469], ["O", 0.6651, 0.8271, 0.6345], ["La", 0.2763, 0.0786, 0.9181], ["B", 0.0211, 0.237, 0.9112], ["B", 0.4686, 0.9868, 0.6885], ["B", 0.5806, 0.6399, 0.7198], ["B", 0.0257, 0.3534, 0.9553], ["B", 0.7988, 0.5657, 0.9378], ["O", 0.9101, 0.5383, 0.9358], ["O", 0.3384, 0.9299, 0.6997], ["B", 0.433, 0.2172, 0.8099], ["O", 0.4754, 0.466, 0.6391], ["O", 0.1475, 0.0129, 0.678], ["O", 0.9528, 0.2316, 0.8414], ["O", 0.5632, 0.987, 0.8723], ["O", 0.2849, 0.1212, 0.6378], ["B", 0.0111, 0.5987, 0.709], ["O", 0.884, 0.5573, 0.6982], ["O", 0.8939, 0.7722, 0.8764], ["O", 0.0166, 0.9861, 0.9605], ["O", 0.8635, 0.8698, 0.8235], ["O", 0.3053, 0.6862, 0.6375], ["B", 0.5558, 0.1452, 0.6501], ["B", 0.1496, 0.367, 0.796], ["B", 0.1974, 0.2917, 0.7656], ["O", 0.6672, 0.881, 0.9624], ["O", 0.4227, 0.949, 0.9615], ["O", 0.5305, 0.1393, 0.9038], ["B", 0.8943, 0.0802, 0.7125], ["O", 0.493, 0.558, 0.7403], ["B", 0.3533, 0.8243, 0.948], ["O", 0.0621, 0.8429, 0.742], ["O", 0.3764, 0.0792, 0.7997], ["O", 0.931, 0.3078, 0.6493], ["O", 0.1202, 0.7249, 0.6982], ["B", 0.7405, 0.9306, 0.652], ["O", 0.9634, 0.0177, 0.7198], ["O", 0.2653, 0.7249, 0.8076], ["O", 0.7038, 0.6458, 0.7141], ["O", 0.0502, 0.4979, 0.9666], ["O", 0.5314, 0.7113, 0.7025], ["O", 0.3104, 0.7226, 0.722], ["La", 0.6627, 0.5081, 0.7653], ["La", 0.2633, 0.5014, 0.7179], ["B", 0.346, 0.3944, 0.6529], ["O", 0.5118, 0.3303, 0.7948], ["B", 0.0369, 0.368, 0.8406], ["O", 0.4678, 0.3399, 0.9211], ["B", 0.1534, 0.0439, 0.6495], ["O", 0.7105, 0.5004, 0.9147], ["O", 0.4592, 0.6971, 0.8289], ["B", 0.3779, 0.0304, 0.7733], ["La", 0.3137, 0.1656, 0.7072], ["O", 0.6426, 0.9457, 0.9164], ["O", 0.0554, 0.5422, 0.6384], ["La", 0.7616, 0.2613, 0.9207], ["O", 0.9323, 0.1712, 0.6887], ["B", 0.0197, 0.8013, 0.7683], ["B", 0.039, 0.4376, 0.6583], ["La", 0.9638, 0.048, 0.8591], ["B", 0.9205, 0.4352, 0.7475], ["O", 0.1563, 0.7897, 0.6368], ["B", 0.8948, 0.1838, 0.6625], ["O", 0.3372, 0.6991, 0.9579], ["O", 0.7112, 0.637, 0.8096], ["La", 0.6673, 0.4767, 0.6738], ["O", 0.3734, 0.0246, 0.8662], ["O", 0.0508, 0.4646, 0.8618], ["O", 0.9026, 0.3019, 0.7431], ["O", 0.0365, 0.5374, 0.7323], ["B", 0.3188, 0.1076, 0.8559], ["O", 0.14, 0.3413, 0.9653], ["B", 0.019, 0.5963, 0.9554], ["La", 0.6624, 0.6846, 0.8546], ["O", 0.5767, 0.3185, 0.725]]}, "structure_after_r2scan": {"lattice_angstrom": [[9.567, 5.524, 0.0], [-9.567, 5.524, 0.0], [0.0, 0.0, 46.796]], "sites_fractional": [["Ga", 0.0027, 0.5012, 0.5986], ["Ga", 0.1651, 0.8325, 0.598], ["Ga", 0.0057, 0.9996, 0.5988], ["Ga", 0.1768, 0.3354, 0.6015], ["Ga", 0.335, 0.6702, 0.5988], ["Ga", 0.33, 0.1636, 0.598], ["Ga", 0.4969, 0.4966, 0.601], ["Ga", 0.6654, 0.831, 0.5964], ["Ga", 0.499, 0.9993, 0.5981], ["Ga", 0.6629, 0.3262, 0.6001], ["Ga", 0.8294, 0.6644, 0.6044], ["Ga", 0.8345, 0.1609, 0.5988], ["N", 0.1658, 0.665, 0.5839], ["N", 0.3322, 0.9978, 0.5847], ["N", 0.1664, 0.1689, 0.5847], ["N", 0.3358, 0.5038, 0.586], ["N", 0.5001, 0.8347, 0.5847], ["N", 0.4997, 0.331, 0.5861], ["N", 0.6645, 0.6615, 0.5866], ["N", 0.8379, 0.9989, 0.5854], ["N", 0.6723, 0.1661, 0.5856], ["N", 0.8313, 0.4967, 0.5883], ["N", 0.9949, 0.8272, 0.5862], ["N", 0.0035, 0.3313, 0.5882], ["Ga", 0.167, 0.6669, 0.5433], ["Ga", 0.3329, 0.9996, 0.5436], ["Ga", 0.1665, 0.1673, 0.5438], ["Ga", 0.3339, 0.5006, 0.5445], ["Ga", 0.4993, 0.8333, 0.5435], ["Ga", 0.4999, 0.3334, 0.5444], ["Ga", 0.6665, 0.6646, 0.5448], ["Ga", 0.8347, 0.0003, 0.5437], ["Ga", 0.6677, 0.1671, 0.5439], ["Ga", 0.8329, 0.5004, 0.5453], ["Ga", 0.9984, 0.8316, 0.5446], ["Ga", 0.0014, 0.3332, 0.5449], ["N", 0.0, 0.5, 0.5304], ["N", 0.1667, 0.8333, 0.5304], ["N", 0.0, 0.0, 0.5304], ["N", 0.1667, 0.3333, 0.5304], ["N", 0.3333, 0.6667, 0.5304], ["N", 0.3333, 0.1667, 0.5304], ["N", 0.5, 0.5, 0.5304], ["N", 0.6667, 0.8333, 0.5304], ["N", 0.5, 0.0, 0.5304], ["N", 0.6667, 0.3333, 0.5304], ["N", 0.8333, 0.6667, 0.5304], ["N", 0.8333, 0.1667, 0.5304], ["Ga", 0.0, 0.5, 0.4886], ["Ga", 0.1667, 0.8333, 0.4886], ["Ga", 0.0, 0.0, 0.4886], ["Ga", 0.1667, 0.3333, 0.4886], ["Ga", 0.3333, 0.6667, 0.4886], ["Ga", 0.3333, 0.1667, 0.4886], ["Ga", 0.5, 0.5, 0.4886], ["Ga", 0.6667, 0.8333, 0.4886], ["Ga", 0.5, 0.0, 0.4886], ["Ga", 0.6667, 0.3333, 0.4886], ["Ga", 0.8333, 0.6667, 0.4886], ["Ga", 0.8333, 0.1667, 0.4886], ["N", 0.1667, 0.6667, 0.4749], ["N", 0.3333, 1.0, 0.4749], ["N", 0.1667, 0.1667, 0.4749], ["N", 0.3333, 0.5, 0.4749], ["N", 0.5, 0.8333, 0.4749], ["N", 0.5, 0.3333, 0.4749], ["N", 0.6667, 0.6667, 0.4749], ["N", 0.8333, 1.0, 0.4749], ["N", 0.6667, 0.1667, 0.4749], ["N", 0.8333, 0.5, 0.4749], ["N", 0.0, 0.8333, 0.4749], ["N", 1.0, 0.3333, 0.4749], ["Ga", 0.1667, 0.6667, 0.4331], ["Ga", 0.3333, 1.0, 0.4331], ["Ga", 0.1667, 0.1667, 0.4331], ["Ga", 0.3333, 0.5, 0.4331], ["Ga", 0.5, 0.8333, 0.4331], ["Ga", 0.5, 0.3333, 0.4331], ["Ga", 0.6667, 0.6667, 0.4331], ["Ga", 0.8333, 1.0, 0.4331], ["Ga", 0.6667, 0.1667, 0.4331], ["Ga", 0.8333, 0.5, 0.4331], ["Ga", 0.0, 0.8333, 0.4331], ["Ga", 1.0, 0.3333, 0.4331], ["N", 0.0, 0.5, 0.4194], ["N", 0.1667, 0.8333, 0.4194], ["N", 0.0, 0.0, 0.4194], ["N", 0.1667, 0.3333, 0.4194], ["N", 0.3333, 0.6667, 0.4194], ["N", 0.3333, 0.1667, 0.4194], ["N", 0.5, 0.5, 0.4194], ["N", 0.6667, 0.8333, 0.4194], ["N", 0.5, 0.0, 0.4194], ["N", 0.6667, 0.3333, 0.4194], ["N", 0.8333, 0.6667, 0.4194], ["N", 0.8333, 0.1667, 0.4194], ["Ga", 0.0, 0.5, 0.3776], ["Ga", 0.1667, 0.8333, 0.3776], ["Ga", 0.0, 0.0, 0.3776], ["Ga", 0.1667, 0.3333, 0.3776], ["Ga", 0.3333, 0.6667, 0.3776], ["Ga", 0.3333, 0.1667, 0.3776], ["Ga", 0.5, 0.5, 0.3776], ["Ga", 0.6667, 0.8333, 0.3776], ["Ga", 0.5, 0.0, 0.3776], ["Ga", 0.6667, 0.3333, 0.3776], ["Ga", 0.8333, 0.6667, 0.3776], ["Ga", 0.8333, 0.1667, 0.3776], ["N", 0.1667, 0.6667, 0.3639], ["N", 0.3333, 1.0, 0.3639], ["N", 0.1667, 0.1667, 0.3639], ["N", 0.3333, 0.5, 0.3639], ["N", 0.5, 0.8333, 0.3639], ["N", 0.5, 0.3333, 0.3639], ["N", 0.6667, 0.6667, 0.3639], ["N", 0.8333, 1.0, 0.3639], ["N", 0.6667, 0.1667, 0.3639], ["N", 0.8333, 0.5, 0.3639], ["N", 0.0, 0.8333, 0.3639], ["N", 1.0, 0.3333, 0.3639], ["H", 0.3333, 1.0, 0.3421], ["H", 0.1667, 0.1667, 0.3421], ["H", 0.3333, 0.5, 0.3421], ["H", 0.5, 0.8333, 0.3421], ["H", 0.6667, 0.6667, 0.3421], ["H", 0.6667, 0.1667, 0.3421], ["H", 0.8333, 0.5, 0.3421], ["H", 0.0, 0.8333, 0.3421], ["H", 1.0, 0.3333, 0.3421], ["Ga", 0.0034, 0.4992, 0.0058], ["Ga", 0.1558, 0.8227, 0.0005], ["Ga", 0.9994, 0.0002, 0.9991], ["Ga", 0.1651, 0.3349, 0.0019], ["Ga", 0.3348, 0.67, 0.9987], ["Ga", 0.3327, 0.1687, 0.0007], ["Ga", 0.4978, 0.4978, 0.0003], ["Ga", 0.6676, 0.8376, 0.9993], ["Ga", 0.4904, 0.9925, 0.9991], ["Ga", 0.6584, 0.3314, 0.9991], ["Ga", 0.8277, 0.6655, 0.9982], ["Ga", 0.8357, 0.1743, 0.0], ["N", 0.1711, 0.6681, 0.0155], ["N", 0.3239, 0.9955, 0.0128], ["N", 0.1651, 0.1668, 0.0134], ["N", 0.3336, 0.504, 0.0132], ["N", 0.5001, 0.8336, 0.0138], ["N", 0.4979, 0.3328, 0.0155], ["N", 0.6643, 0.6682, 0.0128], ["N", 0.8353, 0.0055, 0.0127], ["N", 0.6602, 0.1632, 0.0117], ["N", 0.8305, 0.4987, 0.0125], ["N", 0.9932, 0.8304, 0.0133], ["N", 0.9993, 0.3322, 0.0169], ["Ga", 0.1691, 0.6681, 0.0565], ["Ga", 0.332, 0.9994, 0.055], ["Ga", 0.1664, 0.1663, 0.0553], ["Ga", 0.3339, 0.5015, 0.0551], ["Ga", 0.5, 0.8333, 0.0552], ["Ga", 0.4998, 0.3334, 0.0561], ["Ga", 0.6663, 0.6671, 0.0548], ["Ga", 0.8339, 0.0009, 0.0548], ["Ga", 0.6655, 0.166, 0.0545], ["Ga", 0.8315, 0.5, 0.0552], ["Ga", 0.9987, 0.8328, 0.0551], ["Ga", 0.9999, 0.3322, 0.0572], ["N", 0.0, 0.5, 0.0692], ["N", 0.1667, 0.8333, 0.0692], ["N", 0.0, 0.0, 0.0692], ["N", 0.1667, 0.3333, 0.0692], ["N", 0.3333, 0.6667, 0.0692], ["N", 0.3333, 0.1667, 0.0692], ["N", 0.5, 0.5, 0.0692], ["N", 0.6667, 0.8333, 0.0692], ["N", 0.5, 0.0, 0.0692], ["N", 0.6667, 0.3333, 0.0692], ["N", 0.8333, 0.6667, 0.0692], ["N", 0.8333, 0.1667, 0.0692], ["Ga", 0.0, 0.5, 0.111], ["Ga", 0.1667, 0.8333, 0.111], ["Ga", 0.0, 0.0, 0.111], ["Ga", 0.1667, 0.3333, 0.111], ["Ga", 0.3333, 0.6667, 0.111], ["Ga", 0.3333, 0.1667, 0.111], ["Ga", 0.5, 0.5, 0.111], ["Ga", 0.6667, 0.8333, 0.111], ["Ga", 0.5, 0.0, 0.111], ["Ga", 0.6667, 0.3333, 0.111], ["Ga", 0.8333, 0.6667, 0.111], ["Ga", 0.8333, 0.1667, 0.111], ["N", 0.1667, 0.6667, 0.1247], ["N", 0.3333, 1.0, 0.1247], ["N", 0.1667, 0.1667, 0.1247], ["N", 0.3333, 0.5, 0.1247], ["N", 0.5, 0.8333, 0.1247], ["N", 0.5, 0.3333, 0.1247], ["N", 0.6667, 0.6667, 0.1247], ["N", 0.8333, 1.0, 0.1247], ["N", 0.6667, 0.1667, 0.1247], ["N", 0.8333, 0.5, 0.1247], ["N", 0.0, 0.8333, 0.1247], ["N", 1.0, 0.3333, 0.1247], ["Ga", 0.1667, 0.6667, 0.1665], ["Ga", 0.3333, 1.0, 0.1665], ["Ga", 0.1667, 0.1667, 0.1665], ["Ga", 0.3333, 0.5, 0.1665], ["Ga", 0.5, 0.8333, 0.1665], ["Ga", 0.5, 0.3333, 0.1665], ["Ga", 0.6667, 0.6667, 0.1665], ["Ga", 0.8333, 1.0, 0.1665], ["Ga", 0.6667, 0.1667, 0.1665], ["Ga", 0.8333, 0.5, 0.1665], ["Ga", 0.0, 0.8333, 0.1665], ["Ga", 1.0, 0.3333, 0.1665], ["N", 0.0, 0.5, 0.1802], ["N", 0.1667, 0.8333, 0.1802], ["N", 0.0, 0.0, 0.1802], ["N", 0.1667, 0.3333, 0.1802], ["N", 0.3333, 0.6667, 0.1802], ["N", 0.3333, 0.1667, 0.1802], ["N", 0.5, 0.5, 0.1802], ["N", 0.6667, 0.8333, 0.1802], ["N", 0.5, 0.0, 0.1802], ["N", 0.6667, 0.3333, 0.1802], ["N", 0.8333, 0.6667, 0.1802], ["N", 0.8333, 0.1667, 0.1802], ["Ga", 0.0, 0.5, 0.222], ["Ga", 0.1667, 0.8333, 0.222], ["Ga", 0.0, 0.0, 0.222], ["Ga", 0.1667, 0.3333, 0.222], ["Ga", 0.3333, 0.6667, 0.222], ["Ga", 0.3333, 0.1667, 0.222], ["Ga", 0.5, 0.5, 0.222], ["Ga", 0.6667, 0.8333, 0.222], ["Ga", 0.5, 0.0, 0.222], ["Ga", 0.6667, 0.3333, 0.222], ["Ga", 0.8333, 0.6667, 0.222], ["Ga", 0.8333, 0.1667, 0.222], ["N", 0.1667, 0.6667, 0.2357], ["N", 0.3333, 1.0, 0.2357], ["N", 0.1667, 0.1667, 0.2357], ["N", 0.3333, 0.5, 0.2357], ["N", 0.5, 0.8333, 0.2357], ["N", 0.5, 0.3333, 0.2357], ["N", 0.6667, 0.6667, 0.2357], ["N", 0.8333, 1.0, 0.2357], ["N", 0.6667, 0.1667, 0.2357], ["N", 0.8333, 0.5, 0.2357], ["N", 0.0, 0.8333, 0.2357], ["N", 1.0, 0.3333, 0.2357], ["H", 0.3333, 1.0, 0.2575], ["H", 0.1667, 0.1667, 0.2575], ["H", 0.3333, 0.5, 0.2575], ["H", 0.5, 0.8333, 0.2575], ["H", 0.6667, 0.6667, 0.2575], ["H", 0.6667, 0.1667, 0.2575], ["H", 0.8333, 0.5, 0.2575], ["H", 0.0, 0.8333, 0.2575], ["H", 1.0, 0.3333, 0.2575], ["O", 0.8587, 0.1603, 0.9015], ["O", 0.3948, 0.96, 0.7738], ["O", 0.2222, 0.2932, 0.7463], ["O", 0.3472, 0.367, 0.6832], ["O", 0.0222, 0.3682, 0.9239], ["O", 0.8346, 0.4675, 0.7636], ["B", 0.1893, 0.696, 0.6395], ["O", 0.8341, 0.9013, 0.925], ["O", 0.7905, 0.6508, 0.9591], ["O", 0.0373, 0.9984, 0.6376], ["B", 0.2852, 0.8451, 0.7857], ["O", 0.7367, 0.9165, 0.6807], ["O", 0.4676, 0.1843, 0.7536], ["O", 0.8191, 0.0908, 0.6432], ["B", 0.2076, 0.7427, 0.9027], ["B", 0.6475, 0.9313, 0.8851], ["B", 0.9592, 0.9288, 0.9359], ["O", 0.1987, 0.4665, 0.7733], ["B", 0.4108, 0.7372, 0.8136], ["O", 0.5129, 0.0345, 0.636], ["O", 0.4768, 0.4537, 0.9622], ["O", 0.617, 0.3292, 0.9602], ["B", 0.5715, 0.4702, 0.9094], ["O", 0.2145, 0.3463, 0.64], ["O", 0.0952, 0.2072, 0.9088], ["B", 0.5071, 0.0525, 0.8784], ["O", 0.2249, 0.0967, 0.8743], ["B", 0.147, 0.5117, 0.8779], ["O", 0.3617, 0.1994, 0.9615], ["O", 0.9509, 0.8317, 0.7772], ["O", 0.8125, 0.0778, 0.7308], ["O", 0.125, 0.7818, 0.889], ["B", 0.7922, 0.1873, 0.7374], ["O", 0.5152, 0.1402, 0.6793], ["O", 0.1293, 0.2745, 0.7966], ["O", 0.2046, 0.6204, 0.8986], ["O", 0.6273, 0.2882, 0.6396], ["La", 0.9445, 0.8195, 0.683], ["O", 0.1517, 0.8138, 0.7852], ["O", 0.0928, 0.7439, 0.9637], ["O", 0.8767, 0.2531, 0.9633], ["B", 0.7097, 0.8891, 0.9342], ["B", 0.8795, 0.8117, 0.8026], ["O", 0.7331, 0.9049, 0.869], ["O", 0.1252, 0.4873, 0.6818], ["B", 0.4867, 0.3336, 0.9531], ["O", 0.5469, 0.9476, 0.6879], ["O", 0.5319, 0.5445, 0.8939], ["B", 0.2589, 0.8099, 0.7143], ["La", 0.2984, 0.4491, 0.9199], ["B", 0.5883, 0.2395, 0.7362], ["O", 0.0426, 0.897, 0.9179], ["O", 0.8047, 0.6506, 0.643], ["O", 0.406, 0.2525, 0.8432], ["O", 0.3085, 0.836, 0.9216], ["B", 0.6019, 0.8647, 0.692], ["B", 0.0149, 0.8092, 0.8934], ["O", 0.2235, 0.4503, 0.8745], ["O", 0.0751, 0.451, 0.8175], ["O", 0.6593, 0.1672, 0.7362], ["O", 0.6626, 0.8449, 0.6348], ["La", 0.2995, 0.0605, 0.9201], ["B", 0.9906, 0.2355, 0.9112], ["B", 0.4676, 0.0082, 0.6914], ["B", 0.5889, 0.6605, 0.7174], ["B", 0.0192, 0.3594, 0.9549], ["B", 0.8044, 0.5829, 0.9371], ["O", 0.9207, 0.5646, 0.9336], ["O", 0.3464, 0.9527, 0.7063], ["B", 0.4477, 0.2652, 0.8149], ["O", 0.4697, 0.4638, 0.6401], ["O", 0.1734, 0.0139, 0.6763], ["O", 0.942, 0.2399, 0.8439], ["O", 0.5654, 0.9743, 0.8709], ["O", 0.297, 0.1361, 0.636], ["B", 0.0129, 0.6157, 0.7091], ["O", 0.8923, 0.5797, 0.6956], ["O", 0.9059, 0.7672, 0.877], ["O", 0.0214, 0.9923, 0.9605], ["O", 0.9139, 0.9032, 0.8245], ["O", 0.3132, 0.7017, 0.6369], ["B", 0.5496, 0.1527, 0.6502], ["B", 0.1267, 0.4004, 0.7985], ["B", 0.1889, 0.331, 0.77], ["O", 0.6662, 0.8677, 0.9614], ["O", 0.4323, 0.9523, 0.9611], ["O", 0.5429, 0.1332, 0.9025], ["B", 0.9102, 0.0894, 0.7107], ["O", 0.5066, 0.5723, 0.738], ["B", 0.3677, 0.8246, 0.9481], ["O", 0.1253, 0.9131, 0.7411], ["O", 0.3937, 0.1336, 0.8018], ["O", 0.9368, 0.3263, 0.6502], ["O", 0.1276, 0.7443, 0.7006], ["B", 0.7379, 0.9492, 0.652], ["O", 0.9864, 0.0275, 0.7116], ["O", 0.3167, 0.7562, 0.802], ["O", 0.7076, 0.6671, 0.7079], ["O", 0.0427, 0.5056, 0.966], ["O", 0.5324, 0.7378, 0.7046], ["O", 0.3039, 0.7426, 0.7302], ["La", 0.6643, 0.5233, 0.7657], ["La", 0.2689, 0.526, 0.7203], ["B", 0.3384, 0.3884, 0.6545], ["O", 0.529, 0.3871, 0.8025], ["B", 0.0067, 0.377, 0.8423], ["O", 0.4717, 0.3386, 0.9206], ["B", 0.1728, 0.0537, 0.649], ["O", 0.7114, 0.5122, 0.915], ["O", 0.4936, 0.7095, 0.8255], ["B", 0.4216, 0.0935, 0.7766], ["La", 0.2501, 0.134, 0.7171], ["O", 0.6228, 0.8987, 0.914], ["O", 0.0649, 0.5549, 0.6383], ["La", 0.7601, 0.2887, 0.921], ["O", 0.9337, 0.1885, 0.689], ["B", 0.0789, 0.8582, 0.7668], ["B", 0.0484, 0.4543, 0.659], ["La", 0.9806, 0.0713, 0.8609], ["B", 0.9169, 0.4419, 0.7474], ["O", 0.159, 0.7995, 0.637], ["B", 0.9003, 0.2017, 0.6626], ["O", 0.3428, 0.6989, 0.9585], ["O", 0.7557, 0.6847, 0.805], ["La", 0.6478, 0.466, 0.6759], ["O", 0.4017, 0.0464, 0.8617], ["O", 0.0208, 0.4683, 0.865], ["O", 0.9066, 0.3107, 0.7449], ["O", 0.0284, 0.544, 0.7315], ["B", 0.3407, 0.1311, 0.8588], ["O", 0.1372, 0.3505, 0.9639], ["B", 0.0255, 0.6125, 0.9543], ["La", 0.6939, 0.6944, 0.8517], ["O", 0.6126, 0.3527, 0.7215]]}, "definitions": "The barrier for holes is the channel's valence edge less the insulator's, and that for electrons is the insulator's conduction edge less the channel's. By our own rule, the glass's valence edge passes over one filled level for every 20 anions, which in oxides usually puts it 0.2 to 0.7 eV under the highest, and with nitrogen can put it further. Its conduction edge passes over up to as many empty levels that are spread over fewer than ten atoms.", "run_times": ["r²SCAN and HSE06 on the channel's crystal (4 atoms): 11 s on 16 vCPUs (Intel Xeon).", "melt, quench and vibrations of the glass with PET-MAD, 6 runs (125 atoms): 1,100 to 3,054 s each on 4 vCPUs (AMD EPYC, Intel Xeon).", "r²SCAN relaxation of the glass in the DFT code, 6 runs (125 atoms): 341 to 1,145 s each on 16 vCPUs (AMD EPYC, Intel Xeon).", "levels of the glass in the DFT code, once with HSE06 and twice with dielectric-dependent PBE0, 6 runs (125 atoms): 296 to 749 s each on 16 vCPUs (AMD EPYC, Intel Xeon).", "melt and quench of the insulator on the channel with PET-MAD, 10 runs (302 atoms): 849 to 2,115 s each on 16 vCPUs (AMD EPYC, Intel Xeon).", "r²SCAN relaxation of the stack in the DFT code, 10 runs (392 atoms): 367 to 1,324 s each on 16 vCPUs (AMD EPYC, Intel Xeon)."]}